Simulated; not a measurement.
{"formula": "Np2ZrS6", "space_group": "C2/m", "property": "relaxed structure and formation energy", "method": {"name": "r²SCAN+rVV10", "program": "dft", "known_error": "On compounds of Pa to Cm in our tests, with or without rVV10, it missed over 50 measured formation enthalpies by 0.07 to 0.08 eV per atom and 147 volumes by 2.2% on average."}, "notes": ["A learned potential took the relaxation's first steps, and DFT finished it. No distortion of lower symmetry was looked for, except any that an order of spins or orbitals brings, so the crystal may be unstable against one.", "The values with spin–orbit coupling rest on a further run, with no atom moved and the spins started along c. All the others leave it out. With Pa to Cm we haven't tested the coupling's effect on the formation energy against measurement, and it can differ much between functionals and between programs.", "The hull is built from a list of measured and predicted phases of these elements, in the same method. Most of those were relaxed by a learned potential and then loosely by DFT, which in a few left the potential's cell as it was.", "In our tests the cohesive energies of 22 transition metals missed by 0.4 eV per atom on average, and a compound carries its elements' errors in proportion.", "In our tests the cohesive energies of Th to Cm missed by up to 1 eV per atom.", "A label such as S1 counts that element's sites, in the structure's order.", "Our list of phases has no other structure of this formula, so none was compared.", "A partly filled 5f shell has several states in r²SCAN, and a calculation can end in one that is up to 0.1 eV per atom above the lowest, with another gap and another ranking of the magnetic orders.", "The moments on neptunium are the spins alone, without the orbital moment, which opposes the spin and is usually as large or larger. The real moments on neptunium, and their order, may be quite different, or they may vanish.", "Neptunium has no stable isotope, so this crystal is radioactive.", "r²SCAN+rVV10 can choose the wrong magnetic order, or give one to a crystal that really has none."], "caution": "Some of these results are doubtful; see the notes after them.", "structure": {"cell": {"a": 15.441, "b": 3.957, "c": 7.005, "beta": 90.8}, "sites": [["Np", "4i", 0.3108, 0, 0.7289], ["Zr", "2a", 0, 0, 0], ["S", "4i", 0.1653, 0, -0.0023], ["S", "4i", 0.1616, 0, 0.5177], ["S", "4i", 0.4867, 0, 0.7603]], "relaxed_in": "r²SCAN+rVV10", "before_relaxation": {"source": "a calculated one from the Alexandria database", "space_group": "C2/m", "cell": {"a": 17.22, "b": 3.905, "c": 7.982, "beta": 104.9}, "sites": [["Np", "4i", 0.3362, 0, 0.6737], ["Zr", "2a", 0, 0, 0], ["S", "4i", 0.1543, 0, 0.0934], ["S", "4i", 0.1757, 0, 0.5581], ["S", "4i", 0.4962, 0, 0.7796]]}}, "values": {"formation_energy_eV_per_atom": -1.771, "energy_above_hull_meV_per_atom": 88, "cohesive_energy_eV_per_atom": 5.58, "band_gap_eV": 0.99, "gap_is_direct": false, "least_direct_gap_eV": 1.06, "density_g_per_cm3": 5.88, "volume_Å3_per_atom": 23.77, "magnetic_order": "antiferromagnetic", "kind_of_order_is_decided_in_this_method": false, "net_moment_μB_per_formula_unit": 0.0, "formation_energy_with_spin_orbit_eV_per_atom": -1.765, "band_gap_with_spin_orbit_eV": 0.94, "dimensions_of_bonding": 3, "is_polar": false, "nearest_neighbours_Å": {"Zr–S": 2.55, "Np–S": 2.66}, "neighbours": {"Np": "7 S at 2.66 to 2.95 Å", "Zr": "6 S (2 at 2.55 and 4 at 2.60 Å) [ZrS₆ octahedron, angles 81 to 99°]", "S1": "1 Zr at 2.55 Å and 3 Np (2 at 2.77 and 1 at 2.95 Å)", "S2": "3 Np (2 at 2.66 and 1 at 2.72 Å)", "S3": "2 Zr at 2.60 Å and 1 Np at 2.72 Å"}, "shortest_distances_of_other_pairs_Å": {"Np–Np": 3.96, "Zr–Zr": 3.96, "Np–Zr": 3.99}, "lowest_mixture_of_other_formulas": [{"formula": "Np3S5", "space_group": "Pnma", "share_of_atoms": 0.444, "formation_energy_eV_per_atom": -2.07, "structure_is_from": "the Materials Project"}, {"formula": "ZrS3", "space_group": "P2_1/m", "share_of_atoms": 0.333, "formation_energy_eV_per_atom": -1.439, "structure_is_from": "the Materials Project"}, {"formula": "Np2ZrS5", "space_group": "Pnma", "share_of_atoms": 0.222, "formation_energy_eV_per_atom": -2.065, "structure_is_from": "Alexandria"}], "energy_above_that_mixture_meV_per_atom": 88}, "notes_on_the_results": {"notes": ["The crystal's relaxation moved far from the starting structure.", "Through its 7 S, Np shares edges with 6 Np and 2 Zr, and a corner with 1 Zr. Through its 6 S, Zr shares edges with 4 Np and 2 Zr, and corners with 2 Np.", "The crystal's strongest bonds, judged by their lengths, formed layers before its relaxation, and now form a three-dimensional network. A bond that joins them, Np–S, has shortened from 5.14 to 2.95 Å.", "The formation energy is relative to α-Np, ω-Zr (lower in r²SCAN+rVV10 than its usual form) and orthorhombic S₈.", "The magnetic order is undecided, since the lowest states are too close to rank with confidence.", "The gap depends on the order: in r²SCAN+rVV10 and on the same k-points, another state, with a net moment of 6.0 μB per formula unit, has a gap that is 0.16 eV narrower.", "Its gap is called direct or indirect in the zone of the magnetic cell, which is twice as large as the crystal's primitive cell and folds its bands. r²SCAN puts the filled 5f levels of neptunium too high and the empty ones too low, so the real gap may be much wider than r²SCAN's."]}, "run_times": {"relaxation_and_ground_state": ["The learned potential PET-OMat, first guess at the structure, which DFT may not use (9 atoms): 9 s on 4 vCPUs (AMD EPYC).", "r²SCAN+rVV10 single point, 2 runs (9 atoms): 60 s (162 k-points, light settings) and 98 s (36 k-points, spin-polarised) on 4 vCPUs (Intel Xeon).", "r²SCAN+rVV10 single point, 40 runs (spin-polarised): from 26 s (9 atoms, 135 k-points, light settings) to 6.5 min (18 atoms, 96 k-points, light settings) on 16 vCPUs (Intel Xeon), summing to 65 min.", "r²SCAN+rVV10 relaxation, 6 runs (spin-polarised): from 98 s (18 atoms, 3×3×3 k-mesh, 2 steps) to 26 min (18 atoms, 3×3×3 k-mesh, 25 steps) on 16 vCPUs (Intel Xeon), summing to 51 min.", "r²SCAN+rVV10 relaxation, with its SCF unconverged (18 atoms, 3×3×3 k-mesh, spin-polarised): 3.2 min on 16 vCPUs (Intel Xeon).", "r²SCAN+rVV10 single point with band energies, 3 runs (18 atoms, spin-polarised): from 91 s (40 k-points, bands at 11 k-points) to 2.4 min (96 k-points, bands at 46 k-points) on 16 vCPUs (Intel Xeon), summing to 6.1 min.", "r²SCAN+rVV10+SOC single point with band energies (18 atoms, 40 k-points, bands at 11 k-points): 8.6 min on 16 vCPUs (Intel Xeon).", "Together these used 36 vCPU-hours."]}}